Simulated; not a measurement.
{"formula": "Sn2SbTe", "space_group": "R-3m", "property": "optical response and colour of a metal", "method": {"name": "r²SCAN+rVV10", "program": "dft", "known_error": "In our tests on 21 metals, its reflectance near 633 nm missed the measured one by 4 percentage points in the median, but by 19 to 28 in copper, TiN and AuAl₂, and in an earlier test by 38 in VN."}, "notes": ["The spectrum is that of independent particles, without local fields or spin–orbit coupling. The free electrons' damping isn't calculated, but taken as 0.1 eV. The transitions between bands are smeared by 0.1 eV, and their lifetimes, which would smooth peaks and dips, are left out.", "A reflectance is a flat surface's at normal incidence, and the colour is that of its mirror reflection in daylight. They and ε are means over polarisations. The film is free-standing and has that mean ε, and the sunlight is AM1.5G. The sphere is far smaller than the wavelength, and a value for a range is a mean over photon energy. The dip is the lowest clear local minimum from 390 to 750 nm, and its place is only rough.", "The lowest plasmon is taken as the first energy at which ε₁ rises through zero with an ε₂ under 2, or under 5 if that zero is sharp. The strongest peak of energy loss can lie far higher. Over 8 eV ε₁ often grazes zero, so the plasmon can be many eV wide, and another zero could have counted. Its energy hasn't been tested against measurement."], "structure": {"cell": {"a": 4.348, "c": 21.766}, "sites": [["Sn", "6c", 0, 0, 0.2544], ["Sb", "3a", 0, 0, 0], ["Te", "3b", 0, 0, 0.5]], "relaxed_in": "r²SCAN+rVV10", "starting_structure": "a calculated one from the Alexandria database"}, "values": {"unscreened_plasma_energy_of_free_electrons_eV": 6.82, "least_unscreened_plasma_energy_over_polarisations_eV": 6.4, "polarisation_of_plasmon_and_onset": "none, as they are those of the mean ε", "lowest_plasmon_eV": 14.99, "interband_onset_eV": null, "reflectance_percent": {"450 nm": 78, "550 nm": 73, "633 nm": 71, "650 nm": 72}, "permittivity_at_633_nm": {"ε1": -17, "ε2": 30}, "dip_in_reflectance": {"wavelength_nm": 610, "reflectance_percent": 71}, "interband_ε2": {"0.5 eV": 8.0, "0.75 eV": 2.6, "1 eV": 14, "1.25 eV": 80, "1.5 eV": 62, "2 eV": 29, "3 eV": 9.9, "5 eV": 2.1}, "plasmonic_quality_−ε1/ε2_at_633_nm": 0.55, "colour_CIELAB": {"L*": 88, "a*": 0, "b*": -4, "C*": 4}, "sunlight_absorbed_by_an_opaque_piece_percent": 25, "daylight_through_a_10_nm_film_percent": 12, "width_of_hyperbolic_range_eV": 0.0, "absorption_of_a_small_sphere_in_water_um2_per_um3": {"400 to 700 nm": 7.9, "700 to 1350 nm": 2.5}, "mean_interband_ε2_from_800_to_2500_nm": 34}, "ground_state": {"method": "r²SCAN+rVV10", "program": "dft", "energy_above_hull_meV_per_atom": 34, "magnetic_order": "none"}, "notes_on_the_results": {"notes": ["The free electrons' plasma energy is 6.82 eV (7.0 across c and 6.4 along c). The mean ε₁ first rises through zero at 0.93 eV, but with an ε₂ of 14 that is too damped to count as a plasmon. The lowest zero that is sharp, or has little loss, is the plasmon at 14.99 eV. By axis, the lowest plasmons are: 5.19 eV (a zero at 0.97 eV is too damped) across c and none under 8 eV (a zero at 0.86 eV is too damped) along c.", "Up to 8 eV, the mean ε₂ of the transitions between bands has local peaks of 87 at 1.4 eV, 5.2 at 5.5 eV and 5.8 at 6.3 eV. It is already over 1 at 0.3 eV, the lowest energy that is looked at, so no onset is given. A clear window, in which it stays under 1 just above the plasmon, is looked for only where the plasmon lies under 5 eV.", "At 633 nm, depending on the polarisation, it reflects 70% across c and 73% along c, a contrast of 2 points by the unrounded values.", "Between 0.5 and 5 eV, a small sphere of it in water absorbs with its most prominent peak at 4.74 eV, where its cross-section for each volume is 235 μm² per μm³ and ε is −3.1 + 2.1i for the polarisation that absorbs most. The sphere's plasmon needs ε₁ near −3.5 and a small ε₂.", "From 5.19 eV to 5.34 eV, ε₁ is negative for one polarisation and positive for another, and that is the widest of several such stretches. But to count as hyperbolic it has to be larger in size than ε₂ in both, and no such range is 0.05 eV wide. Within that stretch it comes nearest at 5.27 eV, where ε is 0.35 + 3.9i across c and −0.36 + 3.9i along c."]}, "run_times": {"this_property": ["r²SCAN+rVV10 single point with independent-particle optics (4 atoms, 500 k-points, 63 bands, k·p interpolation between the k-points): 58 s on 4 vCPUs (Intel Xeon)."]}}